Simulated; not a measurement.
{"formula": "CsGaCr2O8", "space_group": "P-3m1", "property": "Bader charges", "method": {"name": "r²SCAN, with Bader's analysis of the density", "program": "our DFT code", "known_error": "In our tests on over 100 crystals, our DFT code's and VASP's mean charges of an element differed by 0.01 e in the median, and by about 0.3 e at most, in perchlorates, where our DFT code's match a calculation with all the electrons."}, "notes": ["Sites are numbered by element in the order of the structure's list, and are given only where an element's atoms differ by 0.05 e or more.", "A Bader charge is not an oxidation state: in a salt it's usually smaller, and in an alloy it also counts how the atoms share the space.", "Our own script averages the atoms' charges, and gives any maximum of the density on a bond between two like atoms of a non-metal or metalloid to those atoms.", "The remaining notes are on the crystal's structure and ground state.", "In a chromate or an alkali metal's vanadate, the gap in r²SCAN can be too wide, as four were by 15 to 23% in our tests."], "caution": "The crystal's structure or ground state is in some doubt; see the notes after the results.", "structure": {"cell": {"a": 5.42, "c": 8.063}, "sites": [["Cs", "1a", 0, 0, 0], ["Ga", "1b", 0, 0, 0.5], ["Cr", "2d", "1/3", "2/3", 0.2923], ["O", "2d", "1/3", "2/3", 0.0939], ["O", "6i", 0.1664, 0.8336, 0.3558]], "relaxed_in": "r²SCAN", "starting_structure": "a guess, made by putting other elements into a known structure and scaling its cell"}, "values": {"mean_charges_e": {"Cs": 0.93, "Ga": 2.13, "Cr": 2.22, "O": -0.94}, "charges_of_unlike_sites_e": {"O1": -0.81, "O2": -0.98}, "mean_basin_volumes_Å3": {"Cs": 34.4, "Ga": 6.7, "Cr": 7.3, "O": 16.8}}, "ground_state": {"method": "r²SCAN", "program": "our DFT code", "energy_above_hull_meV_per_atom": 8, "magnetic_order": "none"}, "notes_on_the_results": {"notes": ["The basins leave out 7% of the cell, where the density is under 0.001 electrons per bohr³.", "The remaining notes are on the crystal's structure and ground state.", "The crystal's relaxation moved far from the starting structure.", "The crystal lies 8 meV per atom above another structure of this formula, one from Alexandria in space group P-3."]}, "run_times": {"this_property": ["Our DFT code, r²SCAN single point with Bader charges (12 atoms, 240 k-points): 22 s on 4 vCPUs (Intel Xeon)."]}}